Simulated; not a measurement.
{"formula": "Li2BaSrAsP", "space_group": "P3m1", "property": "band gap", "method": {"name": "HSE06, without phonons or spin–orbit coupling, but for the values that name the coupling", "program": "dft", "known_error": "In our tests on 150 semiconductors to which it gave 1 to 4 eV, HSE06 missed the measured gap by 0.3 eV on average, and was up to about 1 eV too narrow in ionic ones."}, "notes": ["In our tests on 16 gaps under 4 eV, HSE06 with the coupling was 0.2 eV narrower than measured on average, and it can be 1 eV narrower in an ionic crystal."], "structure": {"cell": {"a": 4.507, "c": 8.418}, "sites": [["Li", "1a", 0, 0, 0], ["Li", "1b", "1/3", "2/3", 0.4518], ["Ba", "1c", "2/3", "1/3", 0.7298], ["Sr", "1c", "2/3", "1/3", 0.2225], ["As", "1a", 0, 0, 0.4618], ["P", "1b", "1/3", "2/3", 0.9909]], "relaxed_in": "r²SCAN", "starting_structure": "a calculated one from the Open Quantum Materials Database"}, "values": {"band_gap_eV": 1.62, "gap_type": "indirect", "valence_top_at": "Γ", "conduction_bottom_at": "M", "least_direct_gap_eV": 1.76, "least_direct_gap_at": "Γ", "band_gap_with_spin_orbit_eV": 1.56}, "ground_state": {"method": "r²SCAN", "program": "dft", "energy_above_hull_meV_per_atom": 9, "band_gap_eV": 1.34, "magnetic_order": "none"}, "notes_on_the_results": {"notes": ["The gap with spin–orbit coupling is HSE06's, less the 0.06 eV that the coupling takes from the gap in r²SCAN on this structure."]}, "run_times": {"this_property": ["HSE06 single point (6 atoms, 144 k-points): 14 s on 16 vCPUs (Intel Xeon).", "r²SCAN+SOC single point with band energies (6 atoms, 75 k-points, with a search for the band edges over many further k-points): 14 s on 16 vCPUs (Intel Xeon).", "Together these used 7.5 vCPU-minutes.", "Of these, the runs added for a study of the band edges with spin–orbit coupling (methods run: r²SCAN+SOC) used 3.7 vCPU-minutes.", "A calculation may also rest on runs that weren't added for it."]}}